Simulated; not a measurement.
{"formula": "Y3AlO6", "space_group": "Cmc2_1", "property": "point defect", "of": {"defect": "interstitial H"}, "method": {"name": "DD-RSH-CAM supercell at one k-point, with the atoms held where r²SCAN left them after a search in PBEsol, and corrected for its size", "program": "VASP 6.6.1, with our DFT code for the band gap and the permittivities, and pydefect 0.10.1 for the correction", "known_error": "Hydrogen's levels were 0.13 eV from measured ones on average in eight semiconductors, though in wide gaps it came out deep where a shallow state is also seen."}, "notes": ["Charges from +1 to −1 were calculated, in a supercell of 80 atoms whose images lie 10.3 Å apart. There, at one mean-value k-point, away from Γ, VASP relaxed eleven defect structures with PBEsol, and then, with r²SCAN, the best at each charge that the defect held. A relaxation stops, often at its first step in the second functional, once it is predicted to gain under 4 meV more in the first or 8 meV in the second, and that gain is counted. One that runs out of steps may have up to 50 meV left. The size correction (after Kumagai and Oba) uses a static permittivity of 12.8 to 13.7 by axis.", "Only its likeliest places were calculated, so a lower one may have been missed. Only the nearest neighbours are listed, so longer bonds may be left out.", "In our tests on nine oxides of Zn, Cd or main-group metals, DD-RSH-CAM's gap was always wider than the measured one, by 0.7 eV on average. So this gap may be too wide, and levels may lie nearer one edge or both than is given.", "The remaining notes are on the crystal's structure and ground state.", "The gap in r²SCAN is typically 20 to 30% too narrow, by our tests."], "caution": "The crystal's structure or ground state is in some doubt; see the notes after the results.", "structure": {"cell": {"a": 8.818, "b": 11.051, "c": 5.355}, "sites": [["Y", "4a", 0, 0.1032, 0], ["Y", "8b", 0.1927, 0.3941, 0.0447], ["Al", "4a", 0, 0.3056, 0.5813], ["O", "4a", 0, 0.2864, 0.2539], ["O", "4a", 0, 0.4548, 0.7065], ["O", "8b", 0.153, 0.238, 0.7453], ["O", "8b", 0.1605, 0.0157, 0.2738]], "relaxed_in": "r²SCAN", "starting_structure": "a calculated one from the Materials Project"}, "values": {"host_band_gap_eV": 7.52, "stable_charges": [1, -1], "transition_levels": [{"charges": "+1/-1", "above_valence_band_eV": 4.69, "below_conduction_band_eV": 2.82}]}, "ground_state": {"method": "r²SCAN", "program": "our DFT code", "energy_above_hull_meV_per_atom": 15, "magnetic_order": "none"}, "notes_on_the_results": {"notes": ["VASP then ran DD-RSH-CAM on three of the defect's structures and on the perfect cell, with the atoms held. Those are the states that were stable in r²SCAN or might become so, and the hybrid hasn't tested any other charge. The valence-band top is the perfect cell's highest level, moved by r²SCAN's step from its k-point to the true top, and the gap of 7.5 eV is DD-RSH-CAM's by our DFT code. DD-RSH-CAM's share of exact exchange falls from 100% at short range to 27% at long range, which is the inverse of the crystal's electronic permittivity, and is half way between at 0.3 Å.", "As the Fermi level rises through the gap, the defect's charge goes from +1 to −1. (+1/−1) lies 4.69 eV above the valence-band top and 2.82 eV below the conduction-band bottom. It takes more than one electron at once (negative U), and there the charge 0 lies 1.62 eV higher.", "Counting from the valence-band top, the study from r²SCAN's energies, in HSE06's gap of 6.1 eV, has (+1/−1) at 3.46 eV. That puts (+1/−1) 2.61 eV below HSE06's conduction-band bottom.", "At a charge of +1, it has 2 O at 1.13 to 1.30 Å. At a charge of −1, it has 1 Al at 1.75 Å and 2 Y at 2.09 to 2.19 Å.", "The remaining notes are on the crystal's structure and ground state.", "Learned potentials relaxed some other structures of this formula and put them higher, and DFT didn't calculate them, so one may still be lower."]}, "run_times": {"this_property": ["Our DFT code, r²SCAN DFPT permittivity and Born charges with their ground state (20 atoms, 48 k-points, further k-points of its own for the field's response): 8 s on 16 vCPUs (AMD EPYC).", "Our DFT code, RPA@r²SCAN dielectric matrix at one q-point with its ground state (20 atoms, 2 k-points, 1,088 empty bands, 150 eV screening cutoff): 23 s on 16 vCPUs (Intel Xeon).", "Our DFT code, DD-RSH-CAM single point (20 atoms, 36 k-points): 37 s on 16 vCPUs (AMD EPYC).", "Our DFT code, DD-RSH-CAM's screened stand-in single point with band energies (20 atoms, 36 k-points, bands at 5 k-points): 3.7 min on 16 vCPUs (Intel Xeon).", "Our DFT code, r²SCAN single point (20 atoms, 48 k-points): 19 s on 4 vCPUs (Intel Xeon Platinum 8488C).", "Our DFT code, HSE06 single point with band energies (20 atoms, 36 k-points, bands at 5 k-points): 1.9 min on 16 vCPUs (AMD EPYC).", "Our DFT code, r²SCAN single point with band energies (20 atoms, 90 k-points, bands at 4 k-points): 14 s on 4 vCPUs (AMD EPYC 9R45).", "Our DFT code, r²SCAN DFPT Γ-point phonons, permittivity and Born charges with their ground state (20 atoms, 48 k-points, further k-points of its own for the field's response): 39 s on 16 vCPUs (AMD EPYC).", "pydefect, finite-size charge corrections, 13 runs: 2 to 3 s each on 4 vCPUs, summing to 28 s.", "Its runs, timed or not, include those on the perfect crystal, and the semilocal search for the defect's structures."]}}